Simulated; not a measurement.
{"formula": "CaCrSi4O10", "space_group": "P4/ncc", "property": "vacancy", "of": {"defect": "O vacancy", "site": ["O", "8f", 0.5428, 0.4572, 0.25], "charge": 0}, "method": {"name": "r²SCAN+U (U = 1 eV on Cr) supercell, relaxed in a fixed cell", "program": "dft", "known_error": ""}, "notes": ["It is in an antiferromagnetic supercell of 128 atoms that repeats every 10.4 Å.", "With a U, the energy of elemental O has a shift that is fitted to measured formation enthalpies.", "In the compound the chemical potential of O is at most its element's, and wherever it is lower, the vacancy costs less by as much.", "Only the neutral defect was calculated, though in a crystal with a gap a charged one may cost less.", "An element's sites are numbered in the order in which the structure lists them.", "The remaining notes are on the crystal's structure and ground state.", "In our tests on oxides, the gap in r²SCAN with a U missed measured ones by 0.5 eV on average, and was about as often too wide as too narrow.", "r²SCAN+U can choose the wrong magnetic order, or give one to a crystal that really has none."], "caution": "Some of these results are doubtful; see the notes after them.", "values": {"formation_energy_with_its_atom_put_in_its_element_eV": 5.71, "element_as": "O₂'s fitted energy", "change_of_net_moment_muB": 0.0}, "structure": {"origin_choice": 2, "cell": {"a": 7.389, "c": 15.155}, "sites": [["Ca", "4b", 0.75, 0.25, 0], ["Cr", "4c", 0.25, 0.25, 0.0795], ["Si", "16g", 0.0022, 0.0781, 0.3526], ["O", "8f", 0.5428, 0.4572, 0.25], ["O", "16g", 0.0004, 0.1457, 0.0815], ["O", "16g", 0.0004, 0.2043, 0.8729]], "relaxed_in": "r²SCAN+U (U = 1 eV on Cr)", "starting_structure": "a measured one from the Crystallography Open Database"}, "ground_state": {"method": "r²SCAN+U", "program": "dft", "energy_above_hull_meV_per_atom": 24, "magnetic_order": "antiferromagnetic", "kind_of_order_is_decided_in_this_method": false}, "notes_on_the_results": {"notes": ["Of the sites that DFT relaxed, the cheapest is O1.", "Relaxing moves the nearest atoms: 2 Si by 0.39 Å inwards. The distances that shorten by 0.4 Å or more, to under 3.6 Å, are 1 Si–Si from 3.22 to 2.45 Å, 2 O–Si from 4.00 to 3.36 Å and 4 O–Si from 4.12 to 3.47 Å.", "The crystal's gap in r²SCAN+U is 3.33 eV, and the vacancy leaves no level deep in it, and no free electrons or holes. Its filled levels lie in the valence band or near it, so any electrons that it frees lie that low, which doesn't rule out a deep donor.", "Taken as a simple anion's, the vacancy frees two electrons. A U can hold them on single atoms, so relaxations were started with them on chosen atoms, and with none chosen. In the lowest, no single atom with a U takes up much of them. Every start ended in that state. Other placements may be lower.", "A learned potential (PET-OMat) gave DFT its first guesses, and found no other low minimum by pushing the atoms around this vacancy. Also relaxed: O2, 0.16 eV higher (its largest move is Si's 0.25 Å and its shortest new contact is Cr–Si at 2.80 Å); O3, 0.24 eV higher (its largest move is Si's 0.39 Å and its shortest new contact is Si–Si at 2.50 Å).", "The remaining notes are on the crystal's structure and ground state.", "The lowest calculated mixture of competing phases rests on the fitted energy of Cr, with which that metal's compounds are usually off by 0.1 eV for each of its atoms, and seldom by over 0.3. Alloys and other metal-rich compounds of Cr are left out in r²SCAN+U, and one of them might lower the mixture.", "The magnetic order is undecided, since the lowest states are too close to rank with confidence.", "The gap depends on the order: in r²SCAN+U and on the same k-points, another state, with a net moment of 2.0 μB per formula unit, has a gap that is 0.14 eV narrower."]}, "run_times": {"this_property": ["The learned potential PET-OMat, relaxations of a supercell with a vacancy (127 atoms, 3 defect positions): 7.7 min on 16 vCPUs (AMD EPYC).", "r²SCAN+U relaxation in a fixed cell, 8 runs (4 k-points, spin-polarised): from 1.9 min to 2.8 min (both of those: 127 atoms, 6 steps) on 16 vCPUs (Intel Xeon), summing to 20 min.", "r²SCAN+U single point, 3 runs (spin-polarised): from 21 s (64 atoms, 8 k-points) to 4.4 min (127 atoms, 18 k-points) on 16 vCPUs (Intel Xeon), summing to 5.9 min.", "Together these used 8.9 vCPU-hours.", "Its runs, timed or not, include those on the perfect crystal, but not any shared ones behind its element's energy."]}}